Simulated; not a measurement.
{"formula": "CsLu7Se11", "space_group": "Cmce", "property": "relaxed structure and ground state", "method": {"name": "vdW-DF2", "program": "VASP 6.6.1", "in_general": "The crystal is relaxed with density functional theory in VASP, a plane-wave PAW code, using vdW-DF2, a nonlocal van der Waals functional, with spin. DFT starts from a learned potential's guess (PET-MAD or PET-OMat) where that lies near the starting structure, and from the starting structure too where the guess goes far. A few collinear magnetic orders are tried wherever a moment survives, and the relaxation keeps the starting symmetry unless such an order lowers it. All this is at 0 K, for perfectly ordered crystals, without zero-point energy, spin–orbit coupling or a Hubbard U. VASP gives the energies, forces and stresses, and our own optimiser moves the atoms and the cell, with the stress corrected for the finite cutoff."}, "values": {"volume_Å3_per_atom": 30.94, "density_g_per_cm3": 6.29, "formation_energy_eV_per_atom": -1.846, "band_gap_eV": 1.71, "least_direct_gap_eV": 1.77, "magnetic_order": "none"}, "structure": {"cell": {"a": 16.369, "b": 14.298, "c": 20.092}, "sites": [["Cs", "8f", 0, 0.0872, 0.0934], ["Lu", "8c", 0.25, 0.25, 0], ["Lu", "8d", 0.3756, 0, 0], ["Lu", "8f", 0, 0.0952, 0.6762], ["Lu", "16g", 0.1268, 0.1754, 0.3271], ["Lu", "16g", 0.2448, 0.0805, 0.8408], ["Se", "8e", 0.25, 0.261, 0.25], ["Se", "8f", 0, 0.0746, 0.41], ["Se", "8f", 0, 0.2381, 0.2463], ["Se", "16g", 0.1256, 0.1622, 0.5822], ["Se", "16g", 0.1274, 0.1708, 0.9168], ["Se", "16g", 0.1286, 0.0014, 0.7463], ["Se", "16g", 0.2452, 0.0862, 0.417]], "relaxed_in": "vdW-DF2", "starting_structure": "a measured one from the Crystallography Open Database", "before_relaxation": {"space_group": "Cmce", "cell": {"a": 15.849, "b": 13.858, "c": 19.509}, "sites": [["Cs", "8f", 0, 0.0869, 0.0931], ["Lu", "8c", 0.25, 0.25, 0], ["Lu", "8d", 0.3752, 0, 0], ["Lu", "8f", 0, 0.0953, 0.6754], ["Lu", "16g", 0.1266, 0.1742, 0.3281], ["Lu", "16g", 0.2456, 0.0816, 0.8405], ["Se", "8e", 0.25, 0.2606, 0.25], ["Se", "8f", 0, 0.0756, 0.4104], ["Se", "8f", 0, 0.237, 0.2459], ["Se", "16g", 0.1244, 0.1634, 0.5818], ["Se", "16g", 0.1264, 0.1703, 0.9175], ["Se", "16g", 0.1288, 0.0015, 0.7468], ["Se", "16g", 0.2468, 0.0861, 0.417]]}}, "measured": ["Measured at an unlisted temperature: a = 15.849 Å, b = 13.858 Å and c = 19.509 Å (Lin et al., Inorganic Chemistry, 2012; COD 4328907). The relaxed volume is 9.7% larger. In the measured cell, the relaxed fractional coordinates put every atom within 0.03 Å of its measured place."], "notes_on_the_results": {"notes": ["Relaxed CsLu₇Se₁₁: space group Cmce, 76 atoms in the primitive cell, 30.94 Å³ per atom, 6.29 g/cm³", "Neighbours: Cs has 11 Se at 3.75 to 4.29 Å. Lu1, Lu2, Lu3, Lu4 and Lu5 have 6 Se at 2.77 to 3.03 Å [LuSe₆ octahedron, angles 83 to 99°]. Se1 has 4 Lu (2 at 2.82 and 2 at 2.91 Å). Se2 has 5 Lu (2 at 2.92, 1 at 2.98 and 2 at 3.03 Å). Se3 has 3 Lu (1 at 2.77 and 2 at 2.78 Å) and 1 Cs at 3.75 Å. Se4 and Se6 have 4 Lu at 2.85 to 2.95 Å and 1 Cs at 4.05 to 4.14 Å. Se5 has 3 Lu (1 at 2.77, 1 at 2.84 and 1 at 2.85 Å) and 2 Cs at 4.24 and 4.29 Å. Se7 has 4 Lu at 2.84 to 2.94 Å and 1 Cs at 4.18 Å. The shortest Lu–Lu distance is 3.65 Å.", "Formation energy: −1.846 eV per atom, from bcc Cs (space group Im-3m), hcp Lu (space group P6_3/mmc) and trigonal Se (space group P3_121).", "Magnetism: no moments survive from a start with parallel spins.", "Band gap (vdW-DF2): 1.71 eV, indirect, from Γ to the zone-boundary point k = (1, 0, 0). The least direct gap is 1.77 eV, at the zone-boundary point k = (1, 0, 0). Here k is in the reciprocal axes of the conventional cell."]}, "run_times": {"this_calculation": ["The learned potential PET-MAD, first guess at the structure, which DFT may not use (76 atoms): 16 s on 4 vCPUs (AMD EPYC).", "VASP, vdW-DF2 single point, 2 runs (76 atoms): 38 min (4 k-points, spin-polarised, light settings) and 60 min (16 k-points) on 32 vCPUs.", "The learned potential PET-OMat, finite-difference Hessian to precondition DFT's relaxation (76 atoms): 15 s on 4 vCPUs (Intel Xeon).", "VASP, vdW-DF2 relaxation (76 atoms, 4 k-points, 4 steps): 1.9 h on 32 vCPUs (Intel Xeon).", "VASP, vdW-DF2 single point with band energies (76 atoms, 8 k-points, bands at 20 k-points): 2.6 h on 32 vCPUs (Intel Xeon).", "Together these used 196 vCPU-hours."]}}